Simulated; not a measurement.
{"material": "P6₃/mmc Ti₃Al(0001) on P6₃/mmc TaS₂(0001)", "family": "joints between two conductors", "design": {"substrate": "TaS2", "film": "Ti3Al", "fit": 1}, "method": "One abrupt interface between two stoichiometric slabs in vacuum, at 0 K, with the film strained to the substrate. Each crystal was relaxed beforehand in r²SCAN+rVV10 in VASP. The learned potential PET-MAD ranked its faces and endings, and with D3 chose the arrangement, and but for a ferromagnet set the film's thinning and inner displacements and each slab's far face, which DFT holds as they are. r²SCAN+rVV10 in our DFT code (PAW, 480 eV, dipole correction) relaxed up to 6 Å on each side of the interface, and the same atoms of each slab alone, for up to three pairs of endings. The values are those of the pair with the highest work of separation less what its two cuts cost in the potential.", "check_against_measurements": {"summary": "The works were compared with published values for 30 pairs. The 6 pairs of solid elements, whose values rest on estimated surface energies, were 0.27 J/m² off (root mean square), but the 24 of a metal on a carbide, nitride or boride, mostly measured as liquid drops and then raised by 28% (the median by which the solid metals' calculated surface energies exceed their liquids' measured surface tensions), were 1.3 J/m² too high on average, and their differences hardly beat predicting none (1.15 against 1.26 J/m²). The work functions of 41 faces, nearly all of elements, were 0.31 eV off, and 0.11 eV too low on average. Works between other compounds, and the distance, are unchecked. About a fifth of the library was added after this comparison: most of its magnets, ordered alloys and semimetals, every crystal of over 24 atoms, and those with Pr, Nd or a noble gas.", "properties": {"work of separation": {"bar": "missed, with an error in a change of 1.18 J/m², against a bar of 0.45 and 1.44 for predicting no change", "least_change_taken_as_resolved": "1.45 J/m²"}, "contact potential": {"bar": "missed, with an error in a change of 0.41 eV, against a bar of 0.30 and 0.82 for predicting no change", "least_change_taken_as_resolved": "0.45 eV"}}}, "warnings": ["Nothing tests whether the two crystals would react, or whether this interface could be grown. Other faces, endings or oxygen contents can give very different values."], "substrate": {"formula": "TaS2", "space_group": "P6_3/mmc", "lattice_lengths_A": [3.322, 3.322, 12.152], "face": "(0001)", "cells_in_the_ending": 1, "outer_planes_before_relaxing": "S, Ta at 1.6 Å", "bare_work_function_eV": 6.13}, "film": {"formula": "Ti3Al", "space_group": "P6_3/mmc", "lattice_lengths_A": [5.74, 5.74, 4.624], "face": "(0001)", "cells_in_the_ending": 1, "outer_planes_before_relaxing": "Ti₃Al, Ti₃Al at 2.3 Å", "bare_work_function_eV": 4.35}, "fit": "1 cell of Ti₃Al(0001) on 3 of TaS₂(0001), with [2-1-10] along [1-100], in 28.7 Å² and 38 atoms; the film is strained by +0.2% and +0.2% in the plane and +0.0% along its normal", "values": {"work_of_separation_J_per_m2": 3.02, "shortest_distance_across_A": 2.31, "contact_potential_eV": -1.77}, "standard_errors": {}, "definitions": {"work_of_separation_J_per_m2": "The energy to part the interface into two relaxed slabs, with the film still strained.", "shortest_distance_across_A": "The shortest distance between an atom of the substrate and one of the film.", "contact_potential_eV": "The film's work function less the substrate's, on the bare faces that join."}, "search": ["the learned potential PET-MAD, with D3's dispersion, relaxed 32 placings, and has a work of separation of 3.18 J/m² for this one", "TaS₂ ends, before relaxing and in one cell of its face, in S, Ta at 1.6 Å", "Ti₃Al ends, before relaxing and in one cell of its face, in Ti₃Al, Ti₃Al at 2.3 Å"], "other_endings": [], "bonding": "shortest distance across 2.31 Å (Al–S, the film's atom first); contacts within 1.17 times their covalent radii and 0.7 Å of both atoms' shortest: Al–S 3.5 per nm² at 2.31 Å, Ti–S 20.9 per nm² at 2.50–2.55 Å", "structure": {"cell_A": [[0.0, 5.754, 0.0], [-4.983, -2.877, 0.0], [0.0, 0.0, 33.6]], "symbols": "S Ta S S Ta S S Ta S S Ta S S Ta S S Ta S Ti Ti Ti Al Ti Ti Ti Al Ti Ti Ti Al Ti Ti Ti Al Ti Ti Ti Al", "substrate_atoms": 18, "positions_from_the_learned_potential_A": [[-3.33, 1.92, 6.58], [-3.32, 0.01, 8.14], [-3.32, 1.93, 9.68], [-1.65, 0.97, 12.63], [-3.31, 0.04, 14.16], [-1.65, 0.97, 15.84], [-0.01, 1.92, 6.58], [-0.0, 0.01, 8.14], [-0.0, 1.93, 9.68], [-3.31, -1.91, 12.64], [-0.02, -0.0, 14.16], [-3.31, -1.9, 15.63], [-1.67, -0.95, 6.58], [-1.66, 2.88, 8.14], [-1.66, -0.95, 9.68], [-4.98, 0.97, 12.63], [-1.63, 2.88, 14.16], [-4.97, 0.97, 15.85], [-3.21, 0.97, 26.92], [-0.87, 2.32, 26.92], [-0.87, -0.38, 26.92], [-3.31, -1.91, 27.02], [-1.67, 3.85, 24.7], [-4.12, 2.43, 24.7], [-4.12, -0.49, 24.7], [-1.65, 0.97, 24.64], [-3.27, 0.97, 22.36], [-0.83, 2.38, 22.36], [-0.84, -0.44, 22.36], [-3.31, -1.91, 22.36], [-1.66, 3.86, 20.05], [-4.12, 2.42, 20.05], [-4.14, -0.49, 20.05], [-1.65, 0.97, 20.05], [-3.26, 0.92, 17.78], [-0.89, 2.39, 17.78], [-0.8, -0.4, 17.78], [-3.31, -1.91, 17.93]], "relaxed_positions_A": [[-3.33, 1.92, 6.58], [-3.32, 0.01, 8.14], [-3.32, 1.93, 9.68], [-1.65, 0.97, 12.64], [-3.32, 0.04, 14.18], [-1.65, 0.97, 15.84], [-0.01, 1.92, 6.58], [-0.0, 0.01, 8.14], [-0.0, 1.93, 9.68], [-3.31, -1.91, 12.65], [-0.01, -0.01, 14.18], [-3.31, -1.91, 15.68], [-1.67, -0.95, 6.58], [-1.66, 2.88, 8.14], [-1.66, -0.95, 9.68], [-4.97, 0.97, 12.64], [-1.63, 2.88, 14.18], [-4.97, 0.97, 15.87], [-3.22, 0.97, 26.91], [-0.88, 2.32, 26.92], [-0.88, -0.38, 26.92], [-3.32, -1.91, 27.02], [-1.67, 3.85, 24.7], [-4.13, 2.43, 24.69], [-4.13, -0.49, 24.69], [-1.65, 0.97, 24.64], [-3.28, 0.97, 22.36], [-0.83, 2.38, 22.35], [-0.84, -0.44, 22.36], [-3.31, -1.91, 22.35], [-1.65, 3.86, 20.04], [-4.13, 2.39, 20.04], [-4.16, -0.47, 20.04], [-1.65, 0.97, 20.04], [-3.26, 0.9, 17.75], [-0.91, 2.4, 17.75], [-0.79, -0.39, 17.75], [-3.31, -1.9, 17.99]], "largest_force_eV_per_A": 0.033}, "run_times": ["structure search with the learned potential PET-MAD and D3 (38 atoms): 83 s on 16 vCPUs (AMD EPYC).", "r²SCAN+rVV10 relaxation of a slab in our DFT code, 3 runs (18 to 38 atoms): 16 to 56 s each on 16 vCPUs (AMD EPYC, Intel Xeon).", "r²SCAN+rVV10 single point of a slab in our DFT code, 3 runs (18 to 38 atoms): 16 to 64 s each on 16 vCPUs (AMD EPYC, Intel Xeon)."]}